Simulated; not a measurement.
{"formula": "Mg2ZrCo", "space_group": "P4mm", "property": "electric field gradients and quadrupole couplings", "method": {"name": "r²SCAN", "program": "dft", "known_error": "In our tests on 74 crystals, none a known magnet or with a U, 83 quadrupole couplings lay typically 10% from the measured ones, but small ones can be far off, and in four salts with nearly degenerate d orbitals Fe's Mössbauer splittings were mostly 1.6 to 3 times too large."}, "notes": ["The gradients are for atoms at rest. Vzz is the tensor's principal value of largest size. A coupling is the size of eQVzz/h, for the isotope's tabulated quadrupole moment Q (Stone, IAEA, INDC(NDS)-0833, 2021). A site's number counts its element's sites in the structure's order.", "The gradients are those of the magnetic state, whose order, uneven filling of the orbitals or slight distortion can give a site a gradient or an asymmetry that the structure's symmetry forbids. Where it makes a site's atoms differ, the largest is given. An NQR line leaves out the hyperfine field of that order, which would split it.", "The remaining notes are on the crystal's structure and ground state.", "r²SCAN puts the magnetic metals Cr, Fe and Co too low in energy beside many of their compounds, so one that has been made can seem unstable, most of all where that element is among its competing phases.", "r²SCAN can give a metal moments that are too large, or that the real one lacks, and can choose the wrong order."], "caution": "Some of these results are doubtful; see the notes after them.", "structure": {"cell": {"a": 3.136, "c": 7.814}, "sites": [["Mg", "1a", 0, 0, 0], ["Mg", "1b", 0.5, 0.5, 0.2903], ["Zr", "1a", 0, 0, 0.6025], ["Co", "1b", 0.5, 0.5, 0.7935]], "relaxed_in": "r²SCAN", "starting_structure": "a calculated one from the Alexandria database"}, "values": {"sites": {"Mg1": {"Vzz_1e21_V_per_m2": 0.08, "asymmetry": 0.03, "isotope": "25Mg", "quadrupole_coupling_size_MHz": 0.363, "highest_NQR_line_MHz": 0.109}, "Mg2": {"Vzz_1e21_V_per_m2": -0.46, "asymmetry": 0.01, "isotope": "25Mg", "quadrupole_coupling_size_MHz": 2.19, "highest_NQR_line_MHz": 0.657}, "Zr": {"Vzz_1e21_V_per_m2": -1.87, "asymmetry": 0.93, "isotope": "91Zr", "quadrupole_coupling_size_MHz": 7.97, "highest_NQR_line_MHz": 2.13}, "Co": {"Vzz_1e21_V_per_m2": -1.29, "asymmetry": 0.94, "Vzz_axis": "at right angles to c", "isotope": "59Co", "quadrupole_coupling_size_MHz": 13.1, "highest_NQR_line_MHz": 2.55}}}, "ground_state": {"method": "r²SCAN", "program": "dft", "energy_above_hull_meV_per_atom": 105, "magnetic_order": "antiferromagnetic"}, "notes_on_the_results": {"notes": ["By Löwdin's projections, Co's d orbitals hold 7.87 electrons, and dxy + dx²−y² − (dxz + dyz)/2 − dz² is −0.04, with z along the axis of Vzz. These counts move charge from anions to cations, so they compare only between sites with like neighbours, and to about 0.03 electron. A positive imbalance makes Vzz more positive, but uneven p orbitals, which aren't counted, often outweigh it.", "At Mg1, Mg2 and Zr, a coarser mesh of k-points may change the gradient by up to a quarter, or by 0.04 × 10²¹ V/m² where it is small.", "Where the asymmetry is near 1, Vzz's sign and axis say little.", "The remaining notes are on the crystal's structure and ground state.", "In its magnetic order, a distortion strains the crystal by up to 0.7%, which is averaged out in the structure that is given."]}, "run_times": {"this_property": ["r²SCAN single point with electric field gradients, 2 runs (8 atoms, spin-polarised): 34 s (1,176 k-points) and 61 s (2,560 k-points) on 16 vCPUs (AMD EPYC).", "r²SCAN single point (8 atoms, 2,048 k-points, spin-polarised): 58 s on 16 vCPUs (AMD EPYC).", "Together these used 41 vCPU-minutes."]}}